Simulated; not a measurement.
{"step": "RuCl2(CO)3* → RuCl(CO)3* + Cl*", "covered_by": "B*, 24 in the cell, or 23.6 a nm²", "face": "Ru(0001)", "about": "Part of a network of reactions for the thermal atomic layer deposition of Ru on itself. The slab was cut from the crystal at rev-vdW-DF2's lattice (a = 2.711, c = 4.276 Å), and is 6.4 Å thick, with its lowest 50% of atoms held. In rev-vdW-DF2's tests of this slab with Cl, CO and an adatom, a finer k-mesh than the energies' moved an energy of adsorption by up to 0.01 eV (0.5%), a wider cell (where the site was the same) by 0.01 eV (0.6%), and more held layers by 0.07 eV (3.3%), where the percentages are of those energies' mean size.", "method": "Plane-wave PAW DFT in our DFT code. rev-vdW-DF2 made the structures and vibrations, from starts that learned potentials proposed, and r²SCAN+rVV10, optB88-vdW and RPBE are single points on those structures. optB88-vdW is close kin to rev-vdW-DF2, so their agreement shows little. RPBE has no dispersion, so it binds large fragments too weakly, to the slab and to each other. A star marks what is adsorbed. Energies are electronic, with no zero-point energy unless they say so. PET-MAD ran with D3 dispersion. The slab is Ru64, with its lowest 32 atoms held, in a cell of 1.02 nm² by 27.5 Å, with a dipole correction. Its k-mesh is 2×2 shifted for structures and 3×3 shifted for energies, which are extrapolated from a Gaussian smearing of 0.2 eV. Each energy had a search for lower electronic states. rev-vdW-DF2's also tested for a magnet, and the other methods have spin only where it found one. In a bond or a structure the slab's atoms are marked (s) and the layer's (l), and z is from the slab's highest atom under the layer alone. Atoms count as bonded within 1.22 times the sum of their covalent radii plus 0.1 Å, and hollows of different stacking aren't told apart. Wavenumbers are with the slab held still, so by the reduced mass the stretch of a bond to one of its atoms is too low, by up to about half where that atom is much the lighter. The layer is held still too, so the stretch of a heavy atom's bond to one of its light atoms can be several times too low. The layer serves as the surface. Its atoms stay near their places in the lowest arrangement found in which all touch the slab, and none of the slab's moves by over about 1.8 Å. Each energy is taken against that layer alone. Whatever the equation names is added to the whole layer. Whether such a layer would form, or last at a process's temperature, isn't tested here. Each reactant and product is at its lowest found, in a cell of its own with the whole layer.", "the_layer_alone_in_rev-vdW-DF2": {"copies_by_their_bonds": {"B to 3 Ru": 14, "B to 2 Ru": 7, "B to 1 Ru": 3}, "contacts_of_bonding_length_between_copies": {"B–B": 40}}, "search": "The learned potential PET-MAD began 18 scans and 40 guesses with the bonds half made, and refined the lowest. DFT tried 3 of its lowest paths, and a lower one may exist. Moves between sites are taken to be faster than the step.", "known_errors": ["Against 15 barriers of small molecules on Ru, Rh, Ir and NiAl, derived from measurements (three are those of functionals that match molecular beams, one of them RPBE), the mean absolute error was 0.41 eV (46% of the mean size) in rev-vdW-DF2, 0.50 (55%) in r²SCAN+rVV10, 0.35 (39%) in optB88-vdW and 0.16 (18%) in RPBE. On average rev-vdW-DF2 put the 7 from the gas 0.56 eV (77%) too low, the 5 splittings on the surface 0.29 eV (31%) too low and the 3 recombinations 0.28 eV (22%) too high. In rev-vdW-DF2, 29 differences between them of over 0.2 eV (0.87 on average) were 58% off, and 86% had the right sign. So rev-vdW-DF2 missed our pass mark (0.2 eV and 25%, with differences under 50% off and 85% right in sign). RPBE met it. Trends between faces are barely tested. No measured case had a halogen, a precursor or a large ligand, or was on Mo or a silicide.", "In all 26 whole reactions that were checked against tabulated enthalpies (of metal halides, carbonyls and RuO₄), all four methods put the way from the gaseous precursor to the film too far uphill, by a mean 1.6 to 1.9 eV a molecule (47% to 57% of the mean size). Their spread doesn't show this error, and how it's shared among the steps is unknown.", "That check is of clean faces. Among spectators only two values were checked, water's binding among O on Ru and CO's barrier to burning among O on Rh (with 0.44 of a layer, against the measured 0.5), and the mean absolute error was 0.18 eV (20% of the mean size) in rev-vdW-DF2, 0.33 (37%) in r²SCAN+rVV10, 0.18 (21%) in optB88-vdW and 0.27 (30%) in RPBE. These are too few for a pass.", "A lower arrangement may exist. A fragment that is no step's reactant has seldom had such a start.", "Of 161 random states and tops on covered faces, a search twice as long from another seed found one lower by over 0.1 eV for 29 (18%), by 1.12 eV at most, and only a higher one for 25. It found one for 1 of the 2 that had none.", "In 14 random cases with no spin in the narrower cells, VASP's r²SCAN+rVV10 gave the saddles' heights over their two ends within 0.008 eV of this program's on average (1.0% of their mean size), and 0.04 eV at worst."], "outcome": "The top is a saddle that was converged on DFT's forces, with a negative curvature along its mode. DFT relaxations from its two sides gave the structures before and after it. Those could stop at 0.05 eV/Å, so either may be a shelf and no true minimum.", "top_above_the_reactants_eV": {"covered": {"rev-vdW-DF2": 0.27, "r²SCAN+rVV10": 0.32, "optB88-vdW": 0.29, "RPBE": 0.26, "range": "0.06 eV, 21% of their mean size (0.05 eV without RPBE)"}, "clean": {"rev-vdW-DF2": 0.03, "r²SCAN+rVV10": 0.02, "optB88-vdW": 0.03, "RPBE": 0.01}}, "top_above_the_free_molecule_eV": {"covered": {"rev-vdW-DF2": -2.34, "r²SCAN+rVV10": -2.41, "optB88-vdW": -2.32, "RPBE": -0.93, "range": "1.48 eV, 74% of their mean size (0.09 eV without RPBE)", "signs": "agree"}, "clean": {"rev-vdW-DF2": -4.81, "r²SCAN+rVV10": -5.35, "optB88-vdW": -4.71, "RPBE": -2.68}}, "rise_of_the_top_from_the_clean_face_eV": {"rev-vdW-DF2": 2.47, "r²SCAN+rVV10": 2.95, "optB88-vdW": 2.39, "RPBE": 1.76, "range": "1.19 eV, 50% of their mean size (0.56 eV without RPBE)", "signs": "agree"}, "rates": {"about": "By transition-state theory, at kT/h over the highest in free energy of the top and the two sides, with no tunnelling, diffusion or count of equivalent paths. Where two fragments meet, a constant is per site, and is to be multiplied by both coverages. The adsorbate's atoms vibrate harmonically on a rigid slab, with imaginary modes and those under 50 cm⁻¹ raised to that, which understates the entropy of what is loosely bound. They leave out the layer's own vibrations and the entropy of its arrangements. The products apart have no energy here, so no rise to them is counted.", "°C": [200, 300, 400], "forward": {"rev-vdW-DF2_zero_point_change_to_the_top_eV": -0.03, "rev-vdW-DF2_prefactor_over_the_top_at_300_°C_per_s": "7.4e+12", "log10_rate_constant_per_s": {"rev-vdW-DF2": [10.3, 10.8, 11.1], "r²SCAN+rVV10": [9.7, 10.3, 10.7], "optB88-vdW": [10.0, 10.6, 10.9], "RPBE": [10.3, 10.8, 11.1], "range": [0.6, 0.5, 0.4], "range_without_RPBE": [0.6, 0.5, 0.4]}}, "from_the_gas": {"about": "Of an ideal gas that is trapped at every collision, and then either leaves or takes this step, on 15 sites a nm².", "collisions_per_site_and_s_at_10_Pa": [5000.0, 4600.0, 4200.0], "log10_chance_per_collision": {"rev-vdW-DF2": [0.0, 0.0, 0.0], "r²SCAN+rVV10": [0.0, 0.0, 0.0], "optB88-vdW": [0.0, 0.0, 0.0], "RPBE": [0.0, 0.0, -0.1], "range": [0.0, 0.0, 0.1], "range_without_RPBE": [0.0, 0.0, 0.0]}}}, "in_rev-vdW-DF2": {"apart": {"RuCl2(CO)3*": "Ru to 1 B; Cl to 1 B (×2)", "Cl*": "Cl to 1 B"}, "along_the_path": {"before": {"eV_against_the_top_on_the_structures_mesh": -0.15, "parting_Ru1–Cl9_Å": 2.57, "bonded": "Ru to 1 B; Cl to 1 B (×2)"}, "top": {"eV_against_the_top_on_the_structures_mesh": 0.0, "parting_Ru1–Cl9_Å": 3.31, "bonded": "Ru to 1 B; Cl to 1 B (×2)"}, "after": {"eV_against_the_top_on_the_structures_mesh": -0.95, "parting_Ru1–Cl9_Å": 4.06, "bonded": "Ru to 4 B; Cl to 1 B (×2)"}}, "at_the_top": {"bonds_to_the_slab_Å": {"Ru1–B(l)": [2.33], "Cl8–B(l)": [1.91], "Cl9–B(l)": [1.84]}, "own_bonds_Å": {"Ru1–C2": 1.91, "C2–O3": 1.15, "Ru1–C4": 1.87, "C4–O5": 1.15, "Ru1–C6": 1.87, "C6–O7": 1.15, "Ru1–Cl8": 2.62}, "bader_charge_e": -0.63, "bader_charges_e": {"Ru1": 0.84, "C2": 0.99, "O3": -1.08, "C4": 0.99, "O5": -1.08, "C6": 1.0, "O7": -1.09, "Cl8": -0.57, "Cl9": -0.65}, "work_function_eV": {"the_layer_alone": 5.31, "with_it": 5.06}, "wavenumbers_cm-1": "20 41 47 56 69 94 95 100 107 110 118 130 179 287 333 341 383 408 423 449 482 511 528 557 1991 2007 2059", "structure_Å": "Ru1 0.00 0.00 3.87; C2 -0.19 -0.58 5.68; O3 -0.32 -0.89 6.78; C4 0.66 1.66 4.42; O5 0.96 2.69 4.85; C6 -1.80 0.53 3.81; O7 -2.90 0.85 3.90; Cl8 2.36 -1.13 4.11; Cl9 -1.36 -3.01 4.07; B(l) -0.43 0.19 1.59; B(l) 2.65 -1.19 2.22; B(l) -1.70 -2.79 2.27"}}, "notes": ["Past the top further bonds part, to give Ru(CO)3* + 2 Cl*, so the path doesn't end at the equation's products."], "doubts": ["Some of these results are doubtful; see the notes after them."], "notes_on_the_results": {"doubts": ["RuCl2(CO)3* moves an atom of the slab or the layer by 1.17 Å, so it doesn't simply lie on the face as that was cut.", "In rev-vdW-DF2 1 of 5 starts of RuCl2(CO)3* on the clean face didn't stay as they were. The lowest of those became RuCl(CO)3* + Cl*, 0.22 eV below the given state, which may be short-lived.", "On PET-MAD 61 of 112 starts of RuCl2(CO)3* on the clean face broke up, so it may split as it lands. Its state is only the lowest that stayed whole.", "Cl* moves distant atoms of the slab or the layer by up to 0.87 Å, so its energy may include a change of the face itself.", "On a rigid slab the saddle has no imaginary mode, so its lowest one is left out of the rates."]}, "run_times": ["a search for a fragment's layers with the learned potential PET-MAD (88 atoms): 1,464 s on 16 vCPUs (AMD EPYC).", "anneals by molecular dynamics, and relaxations with a learned potential, and not DFT (88 atoms): 87 s on one shared H100.", "relaxations with a learned potential, and not DFT (88 atoms): 2 s on one shared H100.", "rev-vdW-DF2 relaxation of a slab in our DFT code, 5 runs (88 atoms): 61 to 83 s each on 16 vCPUs (AMD EPYC).", "rev-vdW-DF2 single point on a slab in our DFT code, with a search for lower electronic states, 4 runs (88 to 97 atoms): 228 to 428 s each on 16 vCPUs (AMD EPYC, Intel Xeon).", "a search for a fragment's poses with the learned potential PET-MAD (97 atoms): 1,757 s on 16 vCPUs (Intel Xeon).", "a search for a step's saddles with the learned potential PET-MAD (97 atoms): 1,575 s on 16 vCPUs (Intel Xeon).", "rev-vdW-DF2 search for a saddle and its ends in our DFT code, with the learned potential PET-MAD choosing the steps (97 atoms): 4,927 s on 16 vCPUs (Intel Xeon).", "r²SCAN+rVV10 single point on a slab in our DFT code, with a search for lower electronic states, 2 runs (88 to 97 atoms): 259 to 501 s each on 16 vCPUs (AMD EPYC, Intel Xeon).", "optB88-vdW single point on a slab in our DFT code, with a search for lower electronic states, 2 runs (88 to 97 atoms): 64 to 67 s each on 16 vCPUs (AMD EPYC).", "RPBE single point on a slab in our DFT code, with a search for lower electronic states, 2 runs (88 to 97 atoms): 54 to 89 s each on 16 vCPUs (AMD EPYC, Intel Xeon).", "rev-vdW-DF2 force constants of an adsorbate by finite differences in our DFT code, 2 runs (97 atoms): 707 to 1,007 s each on 16 vCPUs (Intel Xeon)."]}